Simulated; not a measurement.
{"formula": "InBO3", "space_group": "R-3c", "property": "point defect", "of": {"defect": "F on O's site"}, "method": {"name": "HSE06 supercell at one k-point, with the atoms held where r²SCAN left them after a search in PBEsol, and corrected for its size", "program": "VASP 6.6.1, with our DFT code for the band gap and the permittivities, and pydefect 0.10.1 for the correction", "known_error": "Twenty donors' levels were 0.13 eV from measured ones on average, but the eight deeper than 0.1 eV were 0.3 off and the worst 1.2."}, "notes": ["Charges from +1 to −1 were calculated, in a supercell of 80 atoms whose images lie 9.7 Å apart. There, at one mean-value k-point, away from Γ, VASP relaxed eight defect structures with PBEsol, and then, with r²SCAN, the best at each charge that the defect held. A relaxation stops, often at its first step in the second functional, once it is predicted to gain under 4 meV more in the first or 8 meV in the second, and that gain is counted. One that runs out of steps may have up to 50 meV left. The size correction (after Kumagai and Oba) uses a static permittivity of 9.3 to 9.5 by axis.", "Only the nearest neighbours are listed, so longer bonds may be left out.", "The remaining notes are on the crystal's structure and ground state.", "The gap in r²SCAN is typically 20 to 30% too narrow, by our tests."], "caution": "Some of these results are doubtful; see the notes after them.", "structure": {"cell": {"a": 4.841, "c": 15.511}, "sites": [["In", "6b", 0, 0, 0], ["B", "6a", 0, 0, 0.25], ["O", "18e", 0.2844, 0, 0.25]], "relaxed_in": "r²SCAN", "starting_structure": "a measured one from the Crystallography Open Database"}, "values": {"host_band_gap_eV": 4.7, "stable_charges": [1, 0], "further_charges_may_be_stable": true, "transition_levels": [{"charges": "+1/0", "above_valence_band_eV": null, "below_conduction_band_eV": null}]}, "ground_state": {"method": "r²SCAN", "program": "our DFT code", "energy_above_hull_meV_per_atom": 0, "magnetic_order": "none"}, "notes_on_the_results": {"notes": ["VASP then ran HSE06 on two of the defect's structures and on the perfect cell, with the atoms held. Those are the states that were stable in r²SCAN or might become so, and the hybrid hasn't tested any other charge. The valence-band top is the perfect cell's highest level, moved by r²SCAN's step from its k-point to the true top, and the gap of 4.7 eV is HSE06's by our DFT code.", "As the Fermi level rises through the gap, the defect's charge goes from +1 to 0. (+1/0) isn't settled: at a charge of 0, the study in r²SCAN, with self-interaction taken out, traps its electron, and the hybrid binds it less than that study does, and by under 0.6 eV if at all, on a structure from that study. It isn't known whether the defect can turn negative.", "Counting from the valence-band top, the study from r²SCAN's energies, in the same gap, has (+1/0) at 4.38 eV. That study's energy at a charge of 0 isn't plain r²SCAN's, whose self-interaction tends to spread a carrier. The trapped electron's energy is taken from its orbital, as calculated in the same structure without that carrier. Not all of that study's levels are settled.", "At a charge of +1, it has 1 B at 1.45 Å, where O had 1 B at 1.38 Å and 2 In at 2.17 Å (of which 2 In are now 2.39 Å away).", "With self-interaction taken out, the study in r²SCAN traps an electron 0.32 eV from the conduction-band bottom, at a charge of 0. Methods can differ by half an eV or more on such a carrier, even on one structure.", "At a charge of −1 the extra electrons spread widely from each of the search's usual starting structures that settled in PBEsol, whose conduction band lies too low. So three distorted starting structures were relaxed again at a k-point where that band lies 0.60 eV higher. The lowest structure that kept those electrons localised was relaxed in r²SCAN at the usual k-point, and kept them there too.", "These further numbers aren't settled. A state at a charge of 0 isn't counted, since a carrier is bound less than in r²SCAN with its self-interaction taken out. If it is counted, then by HSE06's own states, at +1 and 0, (+1/0) lies 0.28 eV inside the conduction band.", "No starting structure put a second electron into the first one's distortion, so a state with two may lie lower than any here, which would deepen its level or add one.", "HSE06 often makes so wide a gap too narrow, by a few tenths of an eV or, in the widest, by over 2 eV, so levels may lie further from one edge or both than is given, and one just inside the true gap may be missed."]}, "run_times": {"this_property": ["Our DFT code, r²SCAN single point (10 atoms, 108 k-points): 4 s on 4 vCPUs (AMD EPYC 9R45).", "Our DFT code, HSE06 single point (10 atoms, 4×4×4 k-mesh): 5 s on 16 vCPUs (AMD EPYC).", "Our DFT code, r²SCAN single point with band energies (10 atoms, 196 k-points, bands at 4 k-points): 6 s on 4 vCPUs (Intel Xeon 6975P-C).", "Our DFT code, r²SCAN DFPT Γ-point phonons, permittivity and Born charges with their ground state (10 atoms, 108 k-points, further k-points of its own for the field's response): 21 s on 4 vCPUs (Intel Xeon 6975P-C).", "pydefect, finite-size charge corrections, 12 runs: 2 to 3 s each on 4 vCPUs, summing to 31 s.", "Its runs, timed or not, include those on the perfect crystal, and the semilocal search for the defect's structures."]}}